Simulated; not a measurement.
{"kind": "a ferroelectric domain wall in a random alloy", "material": "Ga₀.₈₇₀Sc₀.₁₃₀N", "phase": "wurtzite (P6₃mc), whose non-polar parent has flat hexagonal layers. That phase is assumed, and needn't be the stable one, nor switch in practice", "condition": "on its own relaxed lattice", "wall": "180° wall on (21-30), an IDB* with a kink every 2½ cells, whose step moves those kinks", "method": "Plane-wave PAW DFT at 0 K, with no applied field and no zero-point energy, in the DFT code, whose builds are named with the runs below. The main method is r²SCAN+rVV10, on whose forces the structures were relaxed. The periodic cell has 216 sites and two walls, and is 28 Å long. It holds one random arrangement (number 1), with the guests spread evenly over the planes, and its lattice is the single domain's, relaxed in the host's shape. The wall's energy is the mean of four walls, from two cells in which the domains have changed places, so that the alloy's local preference for either domain cancels. One wall was then put at four places, 1.1 Å apart, which climbing elastic bands join. The learned potential PET-MAD proposed starts and steps. It relaxed 6 shaken copies of each single domain, 11 of each place of the wall and several starting paths for each band, and DFT tried the lowest. A copy of a single domain in which a row had reversed wasn't counted, though in a rich alloy one can be lower. The values in r²SCAN, PBEsol, LDA and HSE06 are single points on the main method's structures, stretched as each one's lattice of the pure host is, which tend to agree better than separate relaxations would. In a rich alloy the pure host's stretch leaves the other methods under stress. The DFT code's energies are on a shifted 2×2×1 k-mesh, at a cutoff of 540 eV (510 in HSE06). Its search for lower electronic states was on for each of those points, which were closed shells, without spin. Each step reverses only two columns, so its barrier goes by the few cations in those, and no mean is given.", "numerical_checks": "One arrangement in a small cell is only a sample. Along one series of AlScN the wall's energy strayed from a smooth trend by up to about 20%. Barriers hold only for the cell that is named, since in AlN eight lone defects' effects on one changed by 100% of their mean size, on average, in a cell of twice the area.", "series": ["The 180° wall on (21-30), an IDB* with a kink every 2½ cells, whose step moves those kinks, in GaN alloyed with Sc, in arrangement 1, changing the share of its Ga that is replaced", "The 180° wall on (21-30), an IDB* with a kink every 2½ cells, whose step moves those kinks, in GaN with about 12% of its Ga replaced, in arrangement 1, changing the guests"], "lab_check": "No measured barrier or binding energy was found, nor any directly measured wall energy, so those are unchecked. The main method met five of six marks on walls' structure and gap, which were set beforehand. At GaN's (10-10) wall one domain's Ga layers lie 7.5 pm along c from the other's N layers, against a measured 8 ± 1 (7% less), and the wall expands by 4.7 pm, against 0 ± 4, which is the miss (1.7% of the planes' spacing; Labat et al., doi:10.1021/acsnano.5b03857). That plane is lower than (11-20), as is seen. The gap there is unchanged within 0.4%, where luminescence suggests a fall of 0.55% (arXiv:1607.04036). That met its mark only barely, so small changes of a gap shouldn't be trusted. In GaN with 31% Sc, the steps between facing columns are 2% larger for the metals, and 15% smaller for N, than those imaged in a film that its authors modelled at that share (arXiv:2312.08645).", "wall_energy_mJ_per_m2": {"r²SCAN+rVV10": 314, "r²SCAN": 295, "PBEsol": 288, "LDA": 311, "HSE06": 284}, "agreement": "The methods agree on the sign of the wall's energy, and span 10% of the largest value.", "frame": "The wall lies in the xy plane, with the domain A above it and B below, and a step moves it upwards, so that B grows. From the non-polar parent, A's cations are shifted against its anions towards +x, and B's towards −x, and at a 90° wall both towards +z as well. A row is a line of atoms along x.", "steps": [{"band": 1, "cations_in_the_rows_that_reverse": {"Ga": 3, "Sc": 1}, "barrier_upwards_and_downwards_eV": {"r²SCAN+rVV10": [0.93, 0.868], "r²SCAN": [0.934, 0.879], "PBEsol": [0.888, 0.842], "LDA": [0.922, 0.875], "HSE06": [0.943, 0.891]}}, {"band": 2, "cations_in_the_rows_that_reverse": {"Ga": 3, "Sc": 1}, "barrier_upwards_and_downwards_eV": {"r²SCAN+rVV10": [0.92, 0.961], "r²SCAN": [0.924, 0.965], "PBEsol": [0.887, 0.919], "LDA": [0.922, 0.956], "HSE06": [0.932, 0.975]}}, {"band": 3, "cations_in_the_rows_that_reverse": {"Ga": 4}, "barrier_upwards_and_downwards_eV": {"r²SCAN+rVV10": [1.148, 1.01], "r²SCAN": [1.13, 1.001], "PBEsol": [1.078, 0.946], "LDA": [1.159, 1.005], "HSE06": [1.117, 0.995]}}], "in_r²SCAN+rVV10": {"lattice_Å": {"a": 3.22, "c": 5.198}, "shift_between_the_domains_as_a_share_of_the_pure_host's": 0.985, "wall's_area_in_the_cell_Å2": 88.6, "pure_host's_wall_energy_mJ_per_m2": 390, "bonds_and_charges": {"about": "An ion's neighbours are the counter-ions within 1.27 times the mean of its three shortest bonds.", "in_a_single_domain": {"Ga": {"ions_by_number_of_neighbours": {"4": 94}, "shortest_mean_longest_bond_Å": [1.915, 1.951, 2.004], "least_and_most_Bader_charge": [1.64, 1.67]}, "N": {"least_and_most_Bader_charge": [-1.78, -1.66]}, "Sc": {"ions_by_number_of_neighbours": {"4": 14}, "shortest_mean_longest_bond_Å": [2.037, 2.064, 2.091], "least_and_most_Bader_charge": [1.88, 1.9]}}, "within_2.9_Å_of_the_walls": {"Ga": {"ions_by_number_of_neighbours": {"4": 41}, "shortest_mean_longest_bond_Å": [1.895, 1.947, 2.03], "least_and_most_Bader_charge": [1.64, 1.68]}, "N": {"least_and_most_Bader_charge": [-1.78, -1.66]}, "Sc": {"ions_by_number_of_neighbours": {"4": 7}, "shortest_mean_longest_bond_Å": [2.02, 2.06, 2.117], "least_and_most_Bader_charge": [1.88, 1.89]}}}}, "gap_on_the_k-mesh,_which_misses_Γ,_in_a_single_domain_and_with_the_walls_eV": {"r²SCAN+rVV10": [3.49, 3.46], "HSE06": [4.31, 4.28]}, "structure_in_r²SCAN+rVV10": {"about": "The atoms within 2.9 Å of the plane where the domains were joined, in Å.", "cell": [[10.397, 0.0, 0.0], [0.0, 8.52, 0.0], [0.029, 2.999, 28.572]], "atoms": ["Ga -0.437 2.438 -2.841", "N 2.790 2.418 -2.895", "Ga 4.743 2.483 -2.897", "N 8.010 2.459 -2.853", "Ga 2.148 4.204 -2.520", "N 0.194 4.253 -2.502", "Ga 7.346 4.256 -2.470", "N 5.397 4.279 -2.477", "Ga -0.509 7.927 -1.801", "N 2.836 7.990 -1.843", "Sc 4.883 7.915 -1.852", "N 7.901 7.912 -1.807", "Ga 2.177 1.222 -1.503", "N 0.176 1.201 -1.475", "Ga 7.385 1.248 -1.487", "N 5.421 1.320 -1.560", "Ga -0.432 4.892 -0.774", "N 2.783 4.747 -0.789", "Ga 4.762 4.867 -0.733", "N 7.979 4.873 -0.749", "Sc 2.218 6.682 -0.404", "N 0.110 6.705 -0.439", "Ga 7.367 6.656 -0.398", "N 5.356 6.635 -0.300", "Ga 0.264 1.819 0.381", "N 2.283 1.776 0.384", "Sc 5.398 1.826 0.418", "N 7.501 1.813 0.378", "Ga 2.843 3.571 0.754", "N -0.344 3.606 0.703", "Ga 8.071 3.604 0.742", "N 4.818 3.723 0.824", "Ga 0.215 7.325 1.408", "N 2.184 7.366 1.520", "Ga 5.492 7.269 1.537", "N 7.469 7.320 1.423", "Ga 2.858 0.594 1.837", "N -0.357 0.616 1.782", "Ga 8.089 0.596 1.758", "N 4.794 0.502 1.907", "Ga 0.257 4.214 2.432", "N 2.191 4.131 2.479", "Ga 5.509 4.253 2.529", "N 7.458 4.245 2.476", "Sc 2.877 6.046 2.893", "N -0.375 6.032 2.696", "Ga 8.073 6.078 2.768"]}, "run_times": ["r²SCAN+rVV10 relaxation of the unit cell, with starts or steps proposed by the learned potential PET-MAD, and its Berry phases (4 atoms): 25 s on 8 vCPUs (AMD EPYC).", "r²SCAN+rVV10 relaxations and elastic bands of a clean wall in the DFT code, with starts or steps proposed by the learned potential PET-MAD (108 atoms): 1,706 s on 8 vCPUs (AMD EPYC).", "r²SCAN+rVV10 single points, with a search for lower electronic states (108 atoms): 219 s on 8 vCPUs (AMD EPYC).", "r²SCAN+rVV10 relaxations of the alloy's two single domains, in the DFT code, with starts or steps proposed by the learned potential PET-MAD (216 atoms): 325 s on 16 vCPUs (AMD EPYC).", "r²SCAN+rVV10 relaxations of the alloy with the wall at one place, in the DFT code, with starts or steps proposed by the learned potential PET-MAD, 5 runs (216 atoms): 351 to 479 s each on 16 vCPUs (AMD EPYC 9755, Intel Xeon).", "r²SCAN+rVV10 elastic bands of one step of the wall, in the DFT code, with starts or steps proposed by the learned potential PET-MAD, 3 runs (216 atoms): 1,709 to 2,319 s each on 16 vCPUs (AMD EPYC, Intel Xeon).", "r²SCAN+rVV10 single points, with a search for lower electronic states (216 atoms): 3,817 s on 16 vCPUs (Intel Xeon).", "r²SCAN relaxation of the unit cell, with starts or steps proposed by the learned potential PET-MAD, and its Berry phases (4 atoms): 25 s on 8 vCPUs (AMD EPYC).", "r²SCAN single points, with a search for lower electronic states (216 atoms): 3,815 s on 16 vCPUs (AMD EPYC 9755).", "PBEsol relaxation of the unit cell, with starts or steps proposed by the learned potential PET-MAD, and its Berry phases (4 atoms): 22 s on 8 vCPUs (AMD EPYC).", "PBEsol single points, with a search for lower electronic states (216 atoms): 592 s on 16 vCPUs (Intel Xeon).", "LDA relaxation of the unit cell, with starts or steps proposed by the learned potential PET-MAD, and its Berry phases (4 atoms): 28 s on 8 vCPUs (AMD EPYC).", "LDA single points, with a search for lower electronic states (216 atoms): 477 s on 16 vCPUs (Intel Xeon).", "HSE06 relaxation of the unit cell, with starts or steps proposed by the learned potential PET-MAD (4 atoms): 28 s on 8 vCPUs (AMD EPYC).", "HSE06 single points, with a search for lower electronic states (216 atoms): 244 s on one H100."]}